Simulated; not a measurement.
{"formula": "Ca2PbO4", "space_group": "Pbam", "property": "elastic stiffness", "method": {"name": "r²SCAN, from the stresses under strains of about 1% with the atoms relaxed, at 0 K", "program": "dft", "known_error": "In our tests of r²SCAN on semiconductors and insulators without moments, the bulk modulus was typically 6% from the measured one (167 crystals), and the shear modulus 4%, mostly too high (57)."}, "notes": ["The constants are the independent ones, in Voigt's notation, with x along a and y in the plane of a and b.", "The first three moduli are a polycrystal's, as Hill's means of Reuss's and Voigt's bounds, and they give the sound speeds and the Debye temperature. The hydrostatic bulk modulus is a single crystal's, in the limit of zero pressure. The minimum conductivity is Cahill's estimate of what vibrations alone would carry in the same solid fully disordered, at high temperature, and isn't the crystal's.", "An elastically stable crystal can still have unstable vibrations.", "The values leave out spin–orbit coupling.", "The remaining notes are on the crystal's structure and ground state.", "The gap in r²SCAN is typically 20 to 30% too narrow, by our tests."], "structure": {"cell": {"a": 5.833, "b": 9.781, "c": 3.387}, "sites": [["Ca", "4g", 0.0723, 0.3184, 0], ["Pb", "2b", 0, 0, 0.5], ["O", "4g", 0.2397, 0.0479, 0], ["O", "4h", 0.1399, 0.7995, 0.5]], "relaxed_in": "r²SCAN", "starting_structure": "a measured one from the Crystallography Open Database"}, "values": {"bulk_modulus_GPa": 118, "shear_modulus_GPa": 59.0, "young_modulus_GPa": 152, "poisson_ratio": 0.29, "elastically_stable": true, "elastic_constants_GPa": {"C11": 241, "C12": 76.4, "C13": 60.1, "C22": 157, "C23": 89.5, "C33": 222, "C44": 70.8, "C55": 43.0, "C66": 61.4}, "density_g_per_cm3": 6.04, "hydrostatic_bulk_modulus_GPa": 117, "bulk_modulus_bounds_GPa": [117, 119], "shear_modulus_bounds_GPa": [56.8, 61.3], "universal_anisotropy_index": 0.42, "bulk_over_shear_modulus": 2.0, "young_moduli_along_x_y_z_GPa": [202, 109, 170], "linear_compressibilities_along_x_y_z_per_TPa": [2.34, 3.93, 2.28], "longitudinal_sound_speed_km_per_s": 5.71, "transverse_sound_speed_km_per_s": 3.13, "mean_sound_speed_km_per_s": 3.49, "debye_temperature_K": 433, "minimum_lattice_thermal_conductivity_W_per_m_K": 1.2}, "ground_state": {"method": "r²SCAN", "program": "dft", "energy_above_hull_meV_per_atom": 0, "magnetic_order": "none"}, "run_times": {"this_property": ["r²SCAN relaxation in a fixed cell for the elastic constants, 4 runs (14 atoms, 135 k-points): from 8 s (5 steps) to 11 s (4 steps) on 16 vCPUs (AMD EPYC), summing to 35 s.", "r²SCAN relaxation in a fixed cell for the elastic constants, 3 runs (14 atoms, 135 k-points): from 15 s (2 steps) to 24 s (4 steps) on 4 vCPUs, summing to 60 s.", "Together these used 13 vCPU-minutes."]}}